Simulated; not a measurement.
{"material": "amorphous Ti₆₆La₃₄ oxide", "nominal_atomic_percent": {"La": 12.01, "O": 64.66, "Ti": 23.32}, "how_its_cells_were_made": "The learned potential PET-MAD-S 1.6 cooled 6 melts of about 100 atoms (starting temperature 3200 to 4100 K) at 70 to 90 K/ps, with its pressure corrected to DFT's, to 45% of their starting temperature, and then to 300 K in a few ps. VASP, in r²SCAN+rVV10 without spin, then relaxed each glass's atoms and volume at 0 K. Springs kept the hot anions from pairing. So fast a quench leaves more disorder than a real glass has, and the composition may really crystallise or unmix.", "cell": "Number 2 of 6. One cell's values scatter about the glass's.", "atoms_in_the_cell": {"La": 12, "O": 64, "Ti": 23}, "structure": {"method": "A learned potential's quench, last relaxed in r²SCAN+rVV10 by our DFT code.", "cubic_cell_side_angstrom": 10.842, "positions_angstrom": {"La": [[7.76, 5.48, 4.98], [6.13, 1.24, 5.33], [9.86, 1.16, 3.58], [5.78, 3.4, 0.03], [5.64, 6.86, 9.58], [2.47, 1.57, 0.31], [9.9, 8.31, 3.88], [4.52, 4.26, 3.49], [2.0, 4.77, 8.49], [5.38, 8.12, 2.93], [2.22, 8.5, 8.71], [5.7, 10.39, 9.44]], "O": [[8.68, 7.47, 5.62], [8.6, 1.75, 5.95], [2.23, 4.29, 4.9], [5.97, 2.71, 2.23], [0.82, 5.59, 1.78], [1.95, 0.17, 4.54], [9.65, 3.5, 1.73], [1.52, 10.24, 10.31], [3.5, 2.03, 3.76], [0.26, 3.38, 7.63], [7.33, 8.82, 10.14], [4.48, 10.44, 4.43], [9.42, 10.05, 10.5], [6.22, 7.13, 0.98], [1.63, 10.5, 7.3], [7.27, 1.2, 0.25], [9.08, 7.39, 0.56], [3.98, 3.88, 7.53], [6.06, 5.92, 6.76], [7.77, 0.5, 8.51], [8.54, 4.34, 7.22], [5.86, 2.26, 7.49], [6.48, 9.85, 1.55], [4.0, 5.03, 10.26], [6.46, 5.61, 3.01], [3.4, 6.25, 2.06], [8.2, 6.64, 8.8], [7.37, 10.26, 6.0], [6.1, 7.95, 5.13], [6.54, 4.47, 8.89], [4.42, 0.19, 7.3], [10.16, 5.15, 10.04], [8.93, 2.94, 9.69], [2.77, 1.81, 6.37], [3.05, 8.91, 2.71], [1.21, 7.11, 4.0], [7.47, 0.86, 3.35], [9.92, 10.28, 5.28], [0.33, 1.89, 5.67], [1.36, 0.22, 1.99], [0.68, 8.27, 1.37], [1.35, 6.34, 6.84], [7.63, 5.0, 0.25], [4.5, 1.66, 9.75], [9.53, 10.03, 2.17], [7.88, 8.05, 2.7], [4.37, 0.54, 1.72], [10.2, 0.84, 8.12], [0.79, 2.86, 3.24], [5.96, 8.41, 7.67], [6.04, 3.69, 5.3], [9.24, 5.85, 2.98], [8.88, 9.11, 7.67], [3.9, 6.41, 4.99], [1.39, 3.72, 10.77], [9.83, 4.08, 4.76], [3.8, 6.69, 7.94], [2.21, 2.09, 8.77], [1.81, 6.44, 10.35], [3.54, 3.56, 1.43], [10.63, 1.47, 0.14], [3.31, 8.71, 6.31], [4.19, 8.76, 9.83], [10.75, 7.87, 9.48]], "Ti": [[8.92, 8.3, 9.3], [7.33, 8.51, 6.41], [4.69, 7.36, 6.51], [10.37, 3.29, 0.04], [7.65, 6.19, 1.62], [2.71, 5.0, 0.71], [0.33, 10.15, 0.75], [3.26, 0.06, 3.16], [2.12, 6.1, 5.29], [6.39, 0.95, 1.9], [1.04, 1.48, 7.47], [10.55, 4.53, 2.91], [1.94, 2.42, 4.65], [0.01, 6.69, 0.06], [3.01, 10.49, 6.05], [8.12, 9.12, 1.17], [8.39, 4.82, 9.06], [9.77, 3.19, 6.37], [8.87, 0.98, 9.77], [4.03, 1.95, 7.93], [5.74, 4.12, 7.15], [9.07, 0.02, 6.77], [2.03, 7.48, 2.37]]}}, "density": {"method": "The volume that VASP's r²SCAN+rVV10 gave after the learned potential's quench.", "known_error": "It was 4% from the measured density (root mean square) in 45 oxide glasses and dense films.", "g_per_cm3": 4.94}, "thermal_conductivity": {"method": "Calculated by the harmonic theory of Allen and Feldman, in r²SCAN+rVV10 without spin, by our plane-wave PAW DFT code. That relaxed the cell's atoms again at its volume, to 0.003 eV/Å, and found its force constants by perturbation theory, at 500 eV and Γ. They were interpolated to 4×4×4 wavevectors, with the long-ranged forces of the Born charges. A mode's diffusivity sums its couplings to the others by the heat flux, and we gave that sum's delta function a Gaussian's standard deviation of 1.1 meV, which is four spacings of the lower half of the modes. The modes have Bose–Einstein statistics, and the structure is frozen at every temperature. Anharmonicity, the long free paths of sound waves, any electrons' heat and a film's interfaces are left out.", "known_error": "It usually reads low, and it failed its check on films. For about 55 bulk oxide glasses at room temperature, it gave a median 0.8 of the measured value, and 0.65 to 1.1 for eight in ten. About a quarter of those were measured as diffusivities, which we multiplied by our own heat capacities. For 19 oxide and nitride films the median was 0.8 too, but that range was 0.5 to 1.6, and it predicted the changes between one laboratory's films no better than assuming none. In–Zn and In–Ga–Zn oxides read 0.45 to 0.75, and no oxide of Hf or Zr could be checked. Other temperatures are nearly unchecked, and the cold values can be much lower still, as Si₃N₄'s was at 100 K.", "at_300_k_w_per_m_k": 0.871, "along_x_y_and_z_at_300_k_w_per_m_k": [0.804, 0.972, 0.836], "by_temperature_w_per_m_k": {"100 K": 0.4, "150 K": 0.578, "200 K": 0.709, "250 K": 0.803, "300 K": 0.871, "400 K": 0.954, "500 K": 1.0, "600 K": 1.03}}, "dielectric_response": {"method": "Perturbation theory in r²SCAN+rVV10 by our DFT code, on a shifted 2×2×2 mesh, with the ions' part from the harmonic modes at Γ. One soft mode can dominate that part in a cell.", "known_error": "These weren't themselves checked against measurements. In 356 oxide cells both constants were a median 2% above those of a method in VASP, whose static constant erred by about 25% against measured oxides. That one was 1.6 to 1.8 times too high for five of nine films with much La or Zr, and only 0.4 to 0.6 of the four highest measured constants, those of Nb₂O₅, SrTa₂O₆, LaLuO₃ and a bismuth borate.", "electronic_dielectric_constant": 4.95, "static_dielectric_constant": 29.2, "mean_born_charges_e": {"La": 4.39, "O": -2.62, "Ti": 5.01}}, "run_times": ["r²SCAN+rVV10 relaxation, perturbation theory with a field and Allen–Feldman sums in our DFT code (99 atoms): 585 s on 16 vCPUs (AMD EPYC)."]}